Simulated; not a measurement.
{"formula": "HfO2", "space_group": "P4_2/nmc", "property": "a dopant's or impurity's charge states, levels and formation energy", "of": {"defect": "Pb on Hf's site"}, "series": ["Guests on Hf's site in HfO2 (P4_2/nmc)", "Pb on Hf's site in different crystals"], "results": {"r²SCAN": {"method": {"name": "r²SCAN supercell at one k-point, searched from several starting structures in PBEsol, corrected for its size, and set against HSE06's band edges", "program": "VASP 6.6.1 for the supercells and the alignment of the band edges, and our DFT code for the host's permittivities, gap in HSE06 and competing phases, with our own scripts for the search, the relaxations and the size correction", "known_error": "As it's run here, against 16 measured levels of s and p elements on a site (12 in Si or Ge), this method was 0.09 eV off on average, or 7% of the gap (34% at worst), where guessing mid-gap is 31% off. That passed our mark. It gave no value for 2 more. The tests of the method as it's run here weren't blind: the calculation, and our rules for which values count, were refined after results on those cases had been seen, though nothing was fitted to them. Formation energies were checked only for 8 interstitial 3d metals in Si, and were 0.43 eV (16%) from measured ones on average, and mostly too low.", "formation_energies": "They are VASP's, and aren't shifted to our DFT code's, since no repeat in that code gave one. Only one of the host's elements is set by our DFT code's formation energy of the host. VASP's PAW files here are lighter, and on 247 binary compounds such files' formation energies differed from our DFT code's by 2% on average, but by up to 0.6 eV an ion in oxides."}, "values": {"stable_charges": null, "transition_levels": null, "formation_energy_with_fermi_level_at_valence_band_top_eV": null, "formation_energy_with_fermi_level_in_mid_gap_eV": null}}, "HSE06": {"method": {"name": "HSE06 supercell at one k-point, with the atoms relaxed from where r²SCAN left them after a search in PBEsol, and corrected for its size", "program": "Our DFT code, after the semilocal runs in VASP 6.6.1, with our own scripts for the search, the relaxations and the size correction", "known_error": "As it's run here, against 18 measured levels of s and p elements on a site (13 in Si or Ge), this method was 0.08 eV off on average, or 9% of the gap (36% at worst), and mostly too high, where guessing mid-gap is 32% off. That passed our mark. The tests of the method as it's run here weren't blind: the calculation, and our rules for which values count, were refined after results on those cases had been seen, though nothing was fitted to them."}, "values": {"stable_charges": null, "transition_levels": null}}, "DD-RSH-CAM": {"method": {"name": "DD-RSH-CAM supercell at one k-point, with the atoms relaxed from where r²SCAN left them after a search in PBEsol, and corrected for its size", "program": "Our DFT code, after the semilocal runs in VASP 6.6.1, with our own scripts for the search, the relaxations and the size correction", "known_error": "As it's run here, against 16 measured levels of s and p elements on a site (13 in Si or Ge), this method was 0.10 eV off on average, or 10% of the gap (42% at worst), and mostly too high, where guessing mid-gap is 31% off. That passed our mark. It gave no value for 2 more. The tests of the method as it's run here weren't blind: the calculation, and our rules for which values count, were refined after results on those cases had been seen, though nothing was fitted to them."}, "values": {"stable_charges": null, "transition_levels": null}}}, "explaining_quantities": {"about": "These are for the first supercell, and the charges that came out stable, except those whose energy is only an estimate. Each functional relaxes from the last one's structure, and stops once it's predicted to gain under 8 meV more (16 in r²SCAN, after its first step), so distances may be a few hundredths of an Å off its own minimum, or still the last one's. One k-point can split bonds that should be equal, by as much as 6% for a soft centre in a narrow gap, and so a splitting of that size doesn't show a real distortion. A guest's move off its site may be false too. Orbitals are Kohn–Sham ones at the supercell's one k-point, which misses the band edges, and count from that functional's own valence-band top with no correction for the cell's charge, so they aren't transition levels. The nearest atoms needn't all be bonded.", "host_band_edges_on_r²SCAN's_structure_with_the_mean_potentials_aligned": {"r²SCAN": {"valence_band_top_eV": 0.0, "conduction_band_bottom_eV": 5.25}, "HSE06": {"conduction_band_bottom_eV": 5.68}}, "r²SCAN": {"moments_and_shares": "within VASP's atomic spheres", "nearest_atoms_of_the_replaced_atom_Å": {"O": [2.05, 2.05, 2.05, 2.05, 2.39, 2.39, 2.39, 2.39]}, "by_charge": {"+2": {"is_settled": false, "nearest_atoms_Å": {"O": [2.06, 2.12, 2.15, 2.16, 2.28, 2.3, 2.3, 2.8]}, "guest_off_its_site_Å": 0.26, "largest_move_of_a_host_atom_Å": 1.31, "the_cell's_moment_μB": 0, "highest_filled_orbital": {"eV": 0.06, "percent_on_the_guest": 0}, "lowest_empty_orbital": {"eV": 3.44, "percent_on_the_guest": 36}}, "0": {"is_settled": false, "nearest_atoms_Å": {"O": [2.11, 2.11, 2.11, 2.11, 2.48, 2.48, 2.48, 2.49]}, "guest_off_its_site_Å": 0.0, "largest_move_of_a_host_atom_Å": 0.1, "the_cell's_moment_μB": 0, "highest_filled_orbital": {"eV": -0.08, "percent_on_the_guest": 0}, "lowest_empty_orbital": {"eV": 3.16, "percent_on_the_guest": 37}}, "-2": {"is_settled": false, "nearest_atoms_Å": {"O": [2.42, 2.42, 2.42, 2.42, 2.54, 2.55, 2.55, 2.55]}, "guest_off_its_site_Å": 0.0, "largest_move_of_a_host_atom_Å": 0.37, "the_cell's_moment_μB": 0, "highest_filled_orbital": {"eV": 1.23, "percent_on_the_guest": 32}, "lowest_empty_orbital": {"eV": 5.31, "percent_on_the_guest": 0}}, "-3": {"is_settled": false, "nearest_atoms_Å": {"O": [2.42, 2.43, 2.43, 2.44, 2.54, 2.55, 2.59, 2.59]}, "guest_off_its_site_Å": 0.06, "largest_move_of_a_host_atom_Å": 0.42, "the_cell's_moment_μB": 1, "moment_on_the_guest_μB": 0.01, "highest_filled_orbital": {"eV": 4.17, "percent_on_the_guest": 2}, "lowest_empty_orbital": {"eV": 4.8, "percent_on_the_guest": 1}}}}, "HSE06": {"moments_and_shares": "Hirshfeld's and Voronoi's, in our DFT code", "nearest_atoms_of_the_replaced_atom_Å": {"O": [2.06, 2.06, 2.06, 2.07, 2.38, 2.38, 2.38, 2.38]}, "by_charge": {"+2": {"is_settled": false, "nearest_atoms_Å": {"O": [2.04, 2.12, 2.13, 2.15, 2.26, 2.28, 2.29, 2.78]}, "guest_off_its_site_Å": 0.27, "largest_move_of_a_host_atom_Å": 1.33, "the_cell's_moment_μB": 0, "highest_filled_orbital": {"eV": 0.08, "percent_on_the_guest": 0}, "lowest_empty_orbital": {"eV": 4.69, "percent_on_the_guest": 30}}, "0": {"is_settled": false, "nearest_atoms_Å": {"O": [2.08, 2.08, 2.08, 2.09, 2.48, 2.48, 2.48, 2.48]}, "guest_off_its_site_Å": 0.0, "largest_move_of_a_host_atom_Å": 0.11, "the_cell's_moment_μB": 0, "highest_filled_orbital": {"eV": -0.06, "percent_on_the_guest": 0}, "lowest_empty_orbital": {"eV": 4.46, "percent_on_the_guest": 30}}, "-2": {"is_settled": false, "nearest_atoms_Å": {"O": [2.41, 2.41, 2.41, 2.41, 2.53, 2.53, 2.53, 2.53]}, "guest_off_its_site_Å": 0.0, "largest_move_of_a_host_atom_Å": 0.35, "the_cell's_moment_μB": 0, "highest_filled_orbital": {"eV": 1.59, "percent_on_the_guest": 29}, "lowest_empty_orbital": {"eV": 6.46, "percent_on_the_guest": 1}}, "-3": {"is_settled": false, "nearest_atoms_Å": {"O": [2.41, 2.41, 2.42, 2.42, 2.53, 2.53, 2.58, 2.58]}, "guest_off_its_site_Å": 0.05, "largest_move_of_a_host_atom_Å": 0.39, "the_cell's_moment_μB": 1, "moment_on_the_guest_μB": 0.05, "highest_filled_orbital": {"eV": 4.76, "percent_on_the_guest": 3}, "lowest_empty_orbital": {"eV": 5.95, "percent_on_the_guest": 2}}}}, "DD-RSH-CAM": {"moments_and_shares": "Hirshfeld's and Voronoi's, in our DFT code", "nearest_atoms_of_the_replaced_atom_Å": {"O": [2.06, 2.06, 2.06, 2.06, 2.38, 2.38, 2.38, 2.39]}, "by_charge": {"+2": {"is_settled": false, "nearest_atoms_Å": {"O": [2.04, 2.11, 2.13, 2.14, 2.26, 2.28, 2.29, 2.78]}, "guest_off_its_site_Å": 0.27, "largest_move_of_a_host_atom_Å": 1.33, "the_cell's_moment_μB": 0, "highest_filled_orbital": {"eV": 0.05, "percent_on_the_guest": 0}, "lowest_empty_orbital": {"eV": 5.74, "percent_on_the_guest": 30}}, "0": {"is_settled": false, "nearest_atoms_Å": {"O": [2.08, 2.08, 2.08, 2.08, 2.49, 2.49, 2.49, 2.49]}, "guest_off_its_site_Å": 0.0, "largest_move_of_a_host_atom_Å": 0.12, "the_cell's_moment_μB": 0, "highest_filled_orbital": {"eV": -0.08, "percent_on_the_guest": 0}, "lowest_empty_orbital": {"eV": 5.45, "percent_on_the_guest": 31}}, "-2": {"is_settled": false, "nearest_atoms_Å": {"O": [2.41, 2.41, 2.41, 2.41, 2.54, 2.54, 2.54, 2.54]}, "guest_off_its_site_Å": 0.0, "largest_move_of_a_host_atom_Å": 0.36, "the_cell's_moment_μB": 0, "highest_filled_orbital": {"eV": 1.85, "percent_on_the_guest": 31}, "lowest_empty_orbital": {"eV": 7.47, "percent_on_the_guest": 1}}, "-3": {"is_settled": false, "nearest_atoms_Å": {"O": [2.41, 2.41, 2.43, 2.43, 2.54, 2.54, 2.58, 2.59]}, "guest_off_its_site_Å": 0.05, "largest_move_of_a_host_atom_Å": 0.4, "the_cell's_moment_μB": 1, "moment_on_the_guest_μB": 0.06, "highest_filled_orbital": {"eV": 5.12, "percent_on_the_guest": 3}, "lowest_empty_orbital": {"eV": 6.92, "percent_on_the_guest": 2}}}}}, "structure": {"host": {"relaxed_in": "r²SCAN", "relaxed_by": "our DFT code", "origin_choice": 2, "cell": {"a": 3.576, "c": 5.202}, "sites": [["Hf", "2a", 0.75, 0.25, 0.75], ["O", "4d", 0.25, 0.25, 0.0538]], "starting_structure": "a calculated one from the Materials Project"}, "defect_in_r²SCAN": {"supercell_vectors_Å": [[3.576, 7.153, -5.202], [3.576, 7.153, 5.202], [7.153, -3.576, -5.202]], "the_16_nearest_atoms_from_the_guest_by_charge_Å": {"+2, not settled": [["O", 1.72, 0.02, -1.13], ["O", -2.1, 0.04, 0.31], ["O", -0.24, -1.8, 1.15], ["O", -0.28, 1.81, 1.15], ["O", -0.3, -1.63, -1.57], ["O", -0.32, 1.67, -1.54], ["O", 1.66, -0.01, 1.6], ["O", -2.16, 0.04, 1.78], ["Hf", 3.46, 0.03, 0.0], ["Hf", 1.6, -1.73, -2.59], ["Hf", 1.53, 1.78, -2.61], ["Hf", 1.57, 1.77, 2.62], ["Hf", -0.24, -3.55, 0.0], ["Hf", 1.52, -1.81, 2.66], ["Hf", -0.34, 3.59, 0.03], ["Hf", -2.03, -1.87, -2.68]], "0, not settled": [["O", 0.0, -1.82, 1.06], ["O", 0.0, 1.82, 1.06], ["O", -1.82, 0.0, -1.06], ["O", 1.82, 0.0, -1.07], ["O", -1.88, 0.0, 1.62], ["O", 1.88, 0.0, 1.62], ["O", 0.0, -1.88, -1.62], ["O", 0.0, 1.88, -1.62], ["Hf", -3.6, 0.0, 0.03], ["Hf", 3.6, 0.01, 0.03], ["Hf", 0.0, -3.6, -0.03], ["Hf", 0.0, 3.6, -0.03], ["Hf", -1.78, -1.8, 2.61], ["Hf", 1.78, 1.8, 2.61], ["Hf", 1.8, -1.79, -2.62], ["Hf", -1.8, 1.79, -2.62]], "-2, not settled": [["O", -0.02, 2.08, 1.23], ["O", 0.02, -2.08, 1.23], ["O", 2.08, 0.03, -1.24], ["O", -2.09, -0.02, -1.24], ["O", 1.95, 0.0, 1.63], ["O", -1.96, -0.01, 1.63], ["O", -0.01, 1.95, -1.64], ["O", 0.01, -1.95, -1.64], ["Hf", 0.03, 3.58, -0.11], ["Hf", 3.58, -0.03, 0.11], ["Hf", -3.58, 0.03, 0.11], ["Hf", -0.04, -3.58, -0.11], ["Hf", 1.68, 1.8, 2.66], ["Hf", -1.68, -1.8, 2.66], ["Hf", -1.8, 1.68, -2.67], ["Hf", 1.79, -1.68, -2.67]], "-3, not settled": [["O", 0.05, -2.05, 1.29], ["O", -0.04, 2.06, 1.29], ["O", -2.1, -0.04, -1.22], ["O", 2.11, 0.04, -1.22], ["O", -1.94, -0.04, 1.65], ["O", 1.94, 0.04, 1.65], ["O", 0.01, -2.08, -1.55], ["O", 0.0, 2.08, -1.54], ["Hf", -1.72, 1.62, -2.63], ["Hf", 1.73, -1.62, -2.63], ["Hf", -3.57, 0.02, 0.17], ["Hf", 3.58, -0.01, 0.17], ["Hf", -0.05, -3.59, -0.02], ["Hf", 0.06, 3.59, -0.02], ["Hf", -1.79, -1.77, -2.59], ["Hf", 1.79, 1.77, -2.59]]}}}, "notes": {"on all the methods": ["Charges from +2 to −4 were calculated, in a supercell of 60 atoms whose images lie 9.5 Å apart. There, at one mean-value k-point, away from Γ, VASP relaxed 28 defect structures with PBEsol, and then, with r²SCAN, the best at each charge that the defect held. A relaxation stops, often at its first step in the second functional, once it is predicted to gain under 4 meV more in the first or 8 meV in the second (16 after its first step), and that gain is counted. One that runs out of steps may have up to 50 meV left. The size correction (after Kumagai and Oba) uses a static permittivity of 17 to 175 by axis.", "At a charge of −4 at least one starting structure didn't settle, or moved atoms too far out for this cell, and is left out. Spin–orbit coupling is left out, and could move a level in the 6p shell of Pb by half an eV or more, though hardly one in its 6s shell.", "An electron that might trap itself beside it wasn't sought.", "This Pb has no valence electron left to give once the defect's charge is 0, so at +2 the further holes are on the host's atoms.", "Only the nearest neighbours are listed, so longer bonds may be left out.", "Every value leaves out spin–orbit coupling, which in r²SCAN hardly changes the host's gap.", "The host was relaxed with its symmetry kept. On a coarser k-mesh that both codes took, VASP's gap with the supercell's PAW files differs from our DFT code's in HSE06 by −0.059 eV (−0.9%), and in DD-RSH-CAM by −0.156 eV (−2.1%). The conduction-band bottom is set by our DFT code's gap, so depths below it from VASP's cells would change by as much against VASP's own.", "DD-RSH-CAM's share of exact exchange comes from the electronic permittivity in r²SCAN, and wasn't made self-consistent. Fitted to the screening in the random-phase approximation on r²SCAN's bands, its inverse range is 1.53 Å⁻¹.", "The search can miss a lower structure. In the quickest 59 settled defects of a random sample, twelve further random starting structures at each charge that they held lowered the least energy at some Fermi level by over 0.1 eV in 8, in r²SCAN's first supercell, and by up to 1.3 eV (26% of that gap). This record's search had no such random structures.", "To scale any error here, 0.1 eV is 1.6% of this crystal's gap in HSE06. The tests and other runs of ours that the methods' notes cite mostly used earlier builds of the programs."], "on r²SCAN": ["The band edges are HSE06's, by our DFT code, 6.4 eV apart, with the top placed by VASP. Aligned by the mean electrostatic potential, HSE06's valence-band top lies 0.68 eV below r²SCAN's, and its conduction-band bottom 0.43 eV above r²SCAN's, whose gap is 5.25 eV with the supercell's settings. Unless it is said below, a deep level stays put while those edges move, so its depth changes by that edge's shift.", "The defect's levels aren't settled, since at a charge of −4 a rearrangement reached the far half of the cell. Started from the same rearrangement, the perfect supercell gains nothing that matters in PBEsol, so the rearrangement is the defect's own, and reaches too far for this cell.", "The study goes on without counting those runs of the defect, so none of the numbers below is settled. That leaves no calculated state at a charge of −4, though one there may be stable. It may lie far lower, so any formation energy below may be far too high, and any charge beyond those that were calculated is a guess. It takes more than one electron at once (negative U), and there the charge +1 lies 0.46 eV higher with its hole self-trapped (and its self-interaction taken out). (0/−2) lies 2.79 eV above the valence-band top and 3.57 eV below the conduction-band bottom.", "At a charge of 0, it has 8 O at 2.11 to 2.49 Å, where Hf had 8 O at 2.06 to 2.39 Å. At a charge of +2, it has 7 O at 2.06 to 2.30 Å, where Hf had 8 O at 2.06 to 2.39 Å (of which 1 O is now 2.80 Å away), and lies 0.3 Å off the site, and one O atom has moved 1.3 Å off its site, and two O have formed a bond of 1.47 Å. At a charge of −2, it has 8 O at 2.42 to 2.55 Å, where Hf had 8 O at 2.06 to 2.39 Å. At a charge of −3, with one unpaired electron and 61% of the atoms' spin on four Hf, it has 8 O at 2.42 to 2.59 Å, where Hf had 8 O at 2.06 to 2.39 Å.", "Formation energy, not settled: 0.60 eV with the Fermi level in mid-gap (−0.68 eV at the valence-band top and −6.47 eV at the conduction-band bottom), under the conditions of growth that favour the defect most, with chemical potentials, counted from the elements at 0 K, of −1.44 eV for Pb and −9.07 eV for Hf, in equilibrium with O₂ gas at 1000 K and 1 bar and solid PbHfO₃ from the Materials Project. Where the energy is below zero, the defect would form until it had moved the Fermi level.", "At a charge of 0 the defect can capture an electron from the conduction-band bottom, which frees 3.21 eV. Its luminescence isn't settled, since its levels aren't, so these numbers are only for information. The atoms then move, by 3.8 amu^½ Å in mass-weighted distance, and give 1.32 eV to phonons, so the emission peaks at 1.90 eV. Of that relaxation, 0.46 eV is the correction for the cell's size, mostly for the ions' polarisation beyond it. The motion and its forces are only those within the cell. By the forces that set off that motion, the phonons' mean energy is 67 meV, and so the Huang–Rhys factor is 20. That makes the band 0.70 eV wide at half its height in the cold, and 0.75 eV at 300 K. The two states' parabolas cross 0.68 eV up, which is the classical barrier to capture without light. Any error in HSE06's gap passes into these energies. This capture is at the level (0/−1), 3.15 eV above the valence-band top and 3.21 eV below the conduction-band bottom. That isn't among the levels above, since the state at a charge of −1 misses being stable by 0.36 eV where it comes nearest. In that state, with one unpaired electron and 33% of the atoms' spin on one Pb, it has 8 O at 2.27 to 2.52 Å, where Hf had 8 O at 2.06 to 2.39 Å.", "These further numbers aren't settled. A state at a charge of −4 isn't counted, since a rearrangement reached the far half of the cell. If it is counted, then by r²SCAN's own states, at +2, +1, 0, −1, −2, −3 and −4, without the trapped one, (−2/−4) lies 0.84 eV below the conduction-band bottom.", "The chemical potentials rest on energies at 0 K in r²SCAN, by our DFT code, of the elements, the host and any competing phases, each relaxed within its symmetry and searched for lower magnetic states in small cells. Those phases were picked from lists of known and predicted crystals by earlier calculations and learned potentials' estimates, so one may have been missed. Unmeasured cells that seem to be only the host with a little of the guest weren't counted."], "on HSE06": ["The defect's levels aren't settled, since at a charge of −4 a rearrangement reached the far half of the cell. Started from the same rearrangement, the perfect supercell gains nothing that matters in PBEsol, so the rearrangement is the defect's own, and reaches too far for this cell. The study goes on without counting those runs of the defect, so none of the numbers below is settled. That leaves no calculated state at a charge of −4, though one there may be stable. It may lie far lower, so any formation energy below may be far too high, and any charge beyond those that were calculated is a guess.", "Our DFT code then relaxed the perfect cell and eight of the defect's structures in HSE06, on the same lattice. The perfect cell's atoms moved by up to 0.02 Å, which gained 0.04 eV, and the defect's structures were given the same moves beforehand. The valence-band top and the gap of 6.33 eV are HSE06's by our DFT code for the crystal's own cell, whose atoms were relaxed likewise, but on a k-mesh and with its symmetry kept. That narrowed the gap by 0.03 eV.", "At each structure's end our DFT code searched for a lower electronic state, with the net spin free. The atoms were held in that search, so it can miss a state that is lower only once they have moved. For the states that count it found none more than 0.03 eV lower.", "It takes more than one electron at once (negative U), and there the charge +1 lies 0.85 eV higher. (0/−2) lies 2.95 eV above the valence-band top and 3.39 eV below the conduction-band bottom. It takes more than one electron at once (negative U), and there the charge −1 lies 0.43 eV higher. (−2/−3) lies 5.80 eV above the valence-band top and 0.54 eV below the conduction-band bottom.", "At a charge of 0, it has 8 O at 2.08 to 2.48 Å, where Hf had 8 O at 2.07 to 2.38 Å. At a charge of +2, it has 7 O at 2.04 to 2.29 Å, where Hf had 8 O at 2.07 to 2.38 Å (of which 1 O is now 2.78 Å away), and lies 0.3 Å off the site, and one O atom has moved 1.3 Å off its site, and two O have formed a bond of 1.42 Å. At a charge of −2, it has 8 O at 2.41 to 2.53 Å, where Hf had 8 O at 2.07 to 2.38 Å. At a charge of −3, with one unpaired electron and 55% of the atoms' spin on four Hf, it has 8 O at 2.41 to 2.58 Å, where Hf had 8 O at 2.07 to 2.38 Å.", "The defect's own relaxation in HSE06 gained 0.07 eV at +2, 0.05 eV at +1, 0.04 eV at 0, 0.03 eV at −1, 0.02 eV at −2 and 0.03 eV at −3.", "At a charge of −1 the defect can capture a hole from the valence-band top, which frees 3.38 eV. Its luminescence isn't settled, since its levels aren't, so these numbers are only for information. The atoms then move, by 3.6 amu^½ Å in mass-weighted distance, and give 1.38 eV to phonons, so the emission peaks at 2.00 eV. Of that relaxation, 0.43 eV is the correction for the cell's size, mostly for the ions' polarisation beyond it. The motion and its forces are only those within the cell. By the forces that set off that motion, the phonons' mean energy is 54 meV, and so the Huang–Rhys factor is 25. That makes the band 0.64 eV wide at half its height in the cold, and 0.73 eV at 300 K. The two states' parabolas cross 0.72 eV up, which is the classical barrier to capture without light. Any error in HSE06's gap passes into these energies. This capture is at the level (0/−1), 3.38 eV above the valence-band top and 2.96 eV below the conduction-band bottom. That isn't among the levels above, since the state at a charge of −1 misses being stable by 0.43 eV where it comes nearest. In that state, with one unpaired electron and 32% of the atoms' spin on one Pb, it has 8 O at 2.24 to 2.50 Å, where Hf had 8 O at 2.07 to 2.38 Å.", "These further numbers aren't settled. A state at a charge of −4 isn't counted, since a rearrangement reached the far half of the cell before the hybrid's own relaxation. If it is counted, then by HSE06's own states, at +2, +1, 0, −1, −2, −3 and −4, (−2/−4) lies 0.73 eV below the conduction-band bottom."], "on DD-RSH-CAM": ["The defect's levels aren't settled, since at a charge of −4 a rearrangement reached the far half of the cell. Started from the same rearrangement, the perfect supercell gains nothing that matters in PBEsol, so the rearrangement is the defect's own, and reaches too far for this cell. The study goes on without counting those runs of the defect, so none of the numbers below is settled. That leaves no calculated state at a charge of −4, though one there may be stable. It may lie far lower, so any formation energy below may be far too high, and any charge beyond those that were calculated is a guess.", "Our DFT code then relaxed the perfect cell and eight of the defect's structures in DD-RSH-CAM, on the same lattice. The perfect cell's atoms moved by up to 0.02 Å, which gained 0.02 eV, and the defect's structures were given the same moves beforehand. The valence-band top and the gap of 7.35 eV are DD-RSH-CAM's by our DFT code for the crystal's own cell, whose atoms were relaxed likewise, but on a k-mesh and with its symmetry kept. That narrowed the gap by 0.01 eV. DD-RSH-CAM's share of exact exchange falls from 100% at short range to 21% at long range, which is the inverse of the crystal's electronic permittivity, and is half way between at 0.3 Å. Where a band edge is made of d levels whose shell isn't full, DD-RSH-CAM's gap can be far too wide: by 1 to 3 eV in the monoxides from MnO to NiO (Liu et al., 2020, J. Phys.: Condens. Matter 32, 015502). In our tests it is 0.7 eV too wide in TiO₂, whose shell is empty, and in LiCoO₂, whose cobalt has no moment, it is 6.5 eV where HSE06 gives 4.2.", "At each structure's end our DFT code searched for a lower electronic state, with the net spin free. The atoms were held in that search, so it can miss a state that is lower only once they have moved. For the states that count it found none more than 0.03 eV lower.", "As the Fermi level rises through the gap, the defect's charge goes from +2 to 0, then −2, then −3. (+2/0) lies 1.90 eV above the valence-band top and 5.45 eV below the conduction-band bottom. It takes more than one electron at once (negative U), and there the charge +1 lies 0.74 eV higher. (0/−2) lies 3.62 eV above the valence-band top and 3.73 eV below the conduction-band bottom.", "That puts (+2/0) 5.34 eV, (0/−2) 3.57 eV and (−2/−3) 0.71 eV below HSE06's conduction-band bottom.", "At a charge of 0, it has 8 O at 2.08 to 2.49 Å, where Hf had 8 O at 2.07 to 2.38 Å. At a charge of +2, it has 7 O at 2.04 to 2.29 Å, where Hf had 8 O at 2.07 to 2.38 Å (of which 1 O is now 2.78 Å away), and lies 0.3 Å off the site, and one O atom has moved 1.3 Å off its site, and two O have formed a bond of 1.41 Å. At a charge of −2, it has 8 O at 2.41 to 2.54 Å, where Hf had 8 O at 2.07 to 2.38 Å. At a charge of −3, with one unpaired electron and 54% of the atoms' spin on four Hf, it has 8 O at 2.41 to 2.59 Å, where Hf had 8 O at 2.07 to 2.38 Å.", "The defect's own relaxation in DD-RSH-CAM gained 0.10 eV at +2, 0.09 eV at +1, 0.06 eV at 0, 0.04 eV at −1, 0.02 eV at −2 and 0.02 eV at −3.", "At a charge of −1 the defect can capture a hole from the valence-band top, which frees 4.07 eV. Its luminescence isn't settled, since its levels aren't, so these numbers are only for information. The atoms then move, by 3.6 amu^½ Å in mass-weighted distance, and give 1.47 eV to phonons, so the emission peaks at 2.60 eV. Of that relaxation, 0.44 eV is the correction for the cell's size, mostly for the ions' polarisation beyond it. The motion and its forces are only those within the cell. By the forces that set off that motion, the phonons' mean energy is 56 meV, and so the Huang–Rhys factor is 26. That makes the band 0.68 eV wide at half its height in the cold, and 0.76 eV at 300 K. The two states' parabolas cross 1.2 eV up, which is the classical barrier to capture without light. Any error in DD-RSH-CAM's gap passes into these energies. This capture is at the level (0/−1), 4.07 eV above the valence-band top and 3.28 eV below the conduction-band bottom. That isn't among the levels above, since the state at a charge of −1 misses being stable by 0.45 eV where it comes nearest. In that state, with one unpaired electron and 32% of the atoms' spin on one Pb, it has 8 O at 2.24 to 2.51 Å, where Hf had 8 O at 2.07 to 2.38 Å.", "These further numbers aren't settled. A state at a charge of −4 isn't counted, since a rearrangement reached the far half of the cell before the hybrid's own relaxation. If it is counted, then by DD-RSH-CAM's own states, at +2, +1, 0, −1, −2, −3 and −4, (−2/−4) lies 1.04 eV below the conduction-band bottom."]}, "run_times": ["HSE06 single point, with a search for lower states, in our DFT code, 2 runs (60 atoms): 147 to 285 s each on 8 vCPUs (AMD EPYC).", "HSE06 relaxation, with a search for lower states, in our DFT code, 9 runs (60 atoms): 189 to 2,846 s each on 8 vCPUs (AMD EPYC, Intel Xeon).", "HSE06 band edges of the host in our DFT code (6 atoms): 10 s on 16 vCPUs (AMD EPYC).", "HSE06 relaxation of the host's own cell in our DFT code (6 atoms): 26 s on 8 vCPUs (Intel Xeon).", "HSE06 band edges of the host in our DFT code (6 atoms): 33 s on 8 vCPUs (Intel Xeon).", "DD-RSH-CAM single point, with a search for lower states, in our DFT code, 2 runs (60 atoms): 421 to 470 s each on 8 vCPUs (AMD EPYC, Intel Xeon).", "DD-RSH-CAM relaxation, with a search for lower states, in our DFT code, 9 runs (60 atoms): 292 to 4,155 s each on 8 vCPUs (AMD EPYC, Intel Xeon).", "DD-RSH-CAM band edges of the host in our DFT code (6 atoms): 11 s on 16 vCPUs (AMD EPYC).", "DD-RSH-CAM relaxation of the host's own cell in our DFT code (6 atoms): 35 s on 8 vCPUs (AMD EPYC).", "DD-RSH-CAM band edges of the host in our DFT code (6 atoms): 24 s on 8 vCPUs (AMD EPYC)."]}